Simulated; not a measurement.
{"formula": "Ta6C3N", "space_group": "R3", "property": "surface energy and work function", "of": {"face": "(0 0 0 1)", "terminations": ["N, with 3 Ta at 1.13 Å beneath it as cut", "C, with 3 Ta at 1.15 Å, C at 2.30 Å and C at 2.50 Å beneath it as cut"]}, "method": {"name": "r²SCAN on a slab", "program": "dft", "known_error": "In our r²SCAN tests, work functions were 0.2 eV too low on average and up to 0.7 (37 faces of 16 crystals), and five elements' mean surface energies within 21% of measurement; compounds' are untested."}, "notes": ["The surface stress is rough: in our test on one face of a metal, it went from 0.8 to 1.9 N/m with the mesh and the thickness.", "The cut breaks 35.6 Ta–Ta (3.07 to 3.10 Å), 11.9 Ta–C (2.23 Å) and 11.9 Ta–N (2.23 Å) bonds per nm², for the two new faces together.", "The slab's two sides differ, so its energy and stress are their means, and any pair of numbers is in the order of the terminations.", "The slab is bare and stoichiometric. A learned potential (PET-OMat) chose its cut and starting positions, from which r²SCAN relaxed it, with its middle held. A reconstruction may have been missed, and no other thickness was tried.", "The values leave out spin–orbit coupling."], "structure": {"cell": {"a": 5.401, "c": 15.026}, "sites": [["Ta", "9b", 0, 0.3268, 0], ["Ta", "9b", 0.0081, 0.6688, 0.1668], ["C", "3a", 0, 0, 0.0898], ["C", "3a", 0, 0, 0.4104], ["C", "3a", 0, 0, 0.9098], ["N", "3a", 0, 0, 0.5913]], "relaxed_in": "r²SCAN", "starting_structure": "a calculated one from the Alexandria database", "slab": {"atoms": 30, "thickness_A": 15.0, "surface_cell": {"a": 5.4, "b": 5.4, "gamma": 120.0}}}, "values": {"mean_surface_energy_J_per_m2": 3.23, "work_function_eV": [4.88, 4.99], "mean_tensile_surface_stress_averaged_over_directions_N_per_m": -0.5, "outer_atoms_move_out_from_slab_middle_A": [{"N": -0.26}, {"C": -0.23}]}, "ground_state": {"method": "r²SCAN", "program": "dft", "energy_above_hull_meV_per_atom": 74, "magnetic_order": "none"}, "notes_on_the_results": {"notes": ["Another cut of this face gives 3.21 J/m², as the mean of its two sides."]}, "run_times": {"this_property": ["The learned potential PET-OMat, first guess at the structure, which DFT may not use (10 atoms): 8 s on 4 vCPUs (AMD EPYC).", "The learned potential PET-OMat, screening and relaxations of candidate slabs, 3 runs (at most 112 atoms): from 44 s (1 face) to 6.2 min (14 faces) on 16 vCPUs (AMD EPYC), summing to 8.2 min.", "r²SCAN relaxation in a fixed cell, 5 runs (cell with vacuum): from 17 s (30 atoms, 49 k-points, 5 steps) to 6.2 min (70 atoms, 21 k-points, 7 steps) on 16 vCPUs, summing to 13 min.", "r²SCAN single point, 9 runs: from 21 s (30 atoms, 100 k-points, cell with vacuum) to 2.1 min (60 atoms, 60 k-points, cell with vacuum) on 16 vCPUs, summing to 12 min.", "Together these used 9.0 vCPU-hours.", "These runs were for 5 cuts of its faces together."]}}